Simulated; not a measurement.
{"material": "amorphous SiO₂/largely crystalline HfO₂ with an oxide layer of 50% La and 50% Pr", "family": "dipole layers between amorphous silica and largely crystalline hafnia", "design": {"dopant": "Pr", "codopant": "La", "share": 50}, "added_cations_1e14_per_cm2": {"La": 3.63, "Pr": 3.63}, "method": "Learned potentials made this structure. NEP89 quenched the two films, and PET-MAD relaxed them, and then, with every mass set to 25 u, melted the middle of the stack at 5000 K, held it at 3200 K for 4.5 ps, cooled it to 1400 K in 9 ps and then to 100 K, and relaxed it. r²SCAN in our DFT code at 500 eV (PAW, Γ point, dipole correction) then relaxed it for up to 12 steps, towards 0.12 eV/Å. Atoms tagged 0 stayed where the potentials put them, and those tagged 2 moved as one body. The undoped stacks' and crystalline oxides' values were calculated beforehand in our DFT code, with the same PAW files. A threshold shift is the vacuum step of a blank, which is the same stack with a layer of HfO₂, less this stack's. The learned potential is poor for open 4f shells, so it melted La in place of Pr, and only the DFT relaxation tells the two apart. There Pr is trivalent, with its 4f electrons held in the core, so their levels are left out of the gap.", "check_against_measurements": "This method missed its check: for six elements, differences between mean shifts were 0.32 V off, where 0.25 was allowed and predicting no change gives 0.44. That supports a large change's direction, and not its size. The other quantities are unchecked. No measured shift was compared for Pr.", "limits": "There is no silicon channel, gate metal or fixed charge, and the layer was put at the interface by hand. The potentials have no explicit long-range electrostatics. PET-MAD's energies favour large dipoles more than r²SCAN's do, so it probably exaggerates differences between layers. The slab's free faces can set its gap. The melt's height is fixed by an assumed volume for each oxide, which the added thickness mostly repeats.", "note": "This is one small glass. Its step scatters from glass to glass by 0.6 to 1.2 V, depending on the layer, so only the mean of many is a prediction. A state's shares are as our DFT code divides it among the atoms, and another division would give other shares.", "caution": "Some of these results are doubtful; see the notes after them.", "zero_of_the_shifts": "The blank only adds HfO₂ to HfO₂, which should shift nothing, yet its vacuum step lies 0.26 ± 0.05 V from that of the stack with no layer, for an unknown cause. So the zero of these shifts is unsure by about that much, and those from the blank were mostly more negative than the measured ones.", "threshold_shift_of_all_cells_V": {"mean": -0.665, "standard_error": 0.074, "cells": 126, "mean_from_the_stack_with_no_layer": -0.4}, "r2SCAN": {"vacuum_step_hafnia_less_silica_eV": -0.771, "slab_gap_eV": 4.355, "highest_filled_state_shares": {"O": 0.94, "Si": 0.0, "Hf": 0.03, "Pr": 0.0, "La": 0.03}, "lowest_empty_state_shares": {"O": 0.49, "Si": 0.02, "Hf": 0.12, "Pr": 0.12, "La": 0.24}, "threshold_shift_V": -0.924, "largest_force_left_eV_per_angstrom": 0.112, "dopants": {"La": {"effective_coordination_number": 5.77, "oxygen_bond_angstrom": 2.428, "share_of_its_oxygens_on_Si": 0.4, "share_of_its_oxygens_on_Hf": 0.6}, "Pr": {"effective_coordination_number": 5.24, "oxygen_bond_angstrom": 2.405, "share_of_its_oxygens_on_Si": 0.38, "share_of_its_oxygens_on_Hf": 0.62}}, "Si_O_Si_bridges": 43, "oxygens_on_one_Si": 10, "O_O_bonds": 0}, "structure_from_the_learned_potentials": {"cell_angstrom": [10.5, 10.5, 30.0], "elements": "O O O O O Si Si O O O O O O O Si O O Si O O O Si Si Si Si O O Si O O O Si O Si O O O O O O O Si O O O Si O Si O O Si Si O O Si O Si O O Si Si O O O Si O Si O O Si O Si O O O O Hf Hf O Hf Hf O O O O O O O O Hf O O Hf Hf O Hf O Hf Hf O O O Hf O Hf Hf O Hf O Hf O O O O Hf O Hf Hf O Hf O Hf O Hf O O O O O O O O O O O O O O O Hf Hf Hf O O O Pr O Pr La Pr O O O O Pr O La La La O O O O O", "tags": "00010000110000011110000101110100111110010010011010111110110100111001111021121221221111122221212221111121122211212212122211121112221211222121211211111111111111111111", "positions_angstrom": [[8.595, 2.858, 5.469], [7.49, 2.323, 7.779], [4.572, 2.184, 8.063], [10.108, 8.943, 15.711], [8.938, 7.068, 8.72], [7.246, 3.088, 6.37], [4.482, 1.883, 6.474], [7.182, 4.684, 6.652], [6.316, 2.765, 14.495], [4.156, 9.962, 10.742], [0.291, 10.341, 8.133], [3.583, 8.041, 6.017], [9.866, 8.601, 6.427], [5.073, 6.066, 6.581], [10.054, 2.414, 6.071], [8.961, 5.581, 11.002], [0.911, 5.128, 13.523], [4.854, 2.324, 9.621], [3.407, 2.251, 10.406], [5.875, 2.416, 5.79], [7.478, 7.368, 6.619], [3.532, 6.531, 6.621], [8.811, 2.454, 8.701], [5.179, 0.342, 11.617], [6.568, 6.095, 7.156], [5.829, 1.323, 10.463], [2.07, 8.606, 10.526], [1.783, 2.317, 15.787], [2.935, 6.519, 8.142], [3.152, 5.105, 10.389], [10.207, 0.818, 5.733], [3.209, 9.513, 6.604], [9.903, 3.306, 12.255], [0.667, 8.777, 11.33], [4.191, 1.239, 12.65], [4.258, 3.847, 12.319], [8.94, 1.118, 9.563], [2.65, 5.409, 5.807], [6.499, 6.269, 8.777], [5.403, 3.83, 9.882], [4.184, 0.282, 6.229], [2.167, 3.931, 6.348], [8.574, 3.504, 9.881], [8.343, 9.506, 8.246], [10.048, 2.59, 7.681], [5.985, 7.096, 10.08], [1.868, 2.711, 12.472], [9.527, 10.202, 9.143], [5.478, 6.01, 11.275], [0.786, 3.398, 5.645], [0.708, 3.594, 13.219], [3.373, 2.501, 12.026], [10.428, 7.358, 11.187], [4.562, 7.745, 9.658], [9.893, 6.428, 9.959], [2.064, 4.099, 7.983], [3.461, 8.908, 9.745], [6.132, 10.155, 12.694], [1.741, 9.798, 6.009], [8.716, 4.037, 11.395], [8.673, 8.107, 7.451], [3.147, 9.31, 8.207], [0.749, 5.7, 9.423], [6.912, 8.016, 10.953], [7.035, 4.132, 13.988], [3.262, 2.797, 5.944], [2.335, 5.307, 9.053], [6.23, 9.212, 17.207], [5.954, 5.33, 14.219], [4.609, 4.701, 10.99], [10.13, 9.728, 10.543], [0.245, 10.005, 6.543], [3.895, 2.753, 24.464], [5.104, 2.752, 20.841], [6.99, 3.352, 17.22], [1.453, 2.752, 24.525], [9.073, 0.996, 20.331], [2.603, 4.502, 24.099], [9.103, 8.001, 22.51], [6.527, 9.764, 19.23], [0.014, 6.251, 23.0], [9.144, 9.757, 24.461], [4.829, 6.077, 20.793], [2.088, 5.024, 19.491], [2.586, 10.135, 19.591], [5.089, 9.769, 20.789], [0.607, 2.722, 14.622], [9.143, 2.756, 24.463], [6.702, 2.754, 24.518], [2.602, 1.001, 24.098], [6.383, 1.004, 22.7], [7.894, 2.697, 20.584], [7.849, 4.503, 24.092], [3.761, 4.316, 20.343], [1.453, 9.75, 24.524], [0.016, 2.753, 22.995], [9.105, 1.01, 22.507], [0.959, 3.046, 19.017], [3.881, 0.919, 20.323], [7.231, 7.679, 19.762], [0.742, 7.764, 19.162], [7.947, 9.84, 20.667], [2.602, 8.0, 24.101], [5.161, 1.06, 18.796], [8.09, 8.743, 16.356], [5.264, 6.254, 22.991], [6.378, 4.504, 22.701], [7.849, 8.003, 24.093], [4.894, 8.756, 14.865], [6.496, 2.703, 19.088], [3.855, 1.004, 22.513], [10.462, 1.344, 18.799], [6.702, 6.254, 24.516], [3.896, 9.756, 24.47], [9.288, 8.191, 20.214], [3.854, 8.008, 22.514], [6.029, 6.315, 19.079], [7.852, 1.004, 24.09], [1.131, 1.003, 22.709], [0.018, 9.751, 22.994], [6.916, 6.314, 17.144], [9.03, 4.47, 20.438], [2.641, 2.53, 20.004], [5.265, 2.753, 22.992], [7.63, 0.968, 18.814], [9.872, 4.353, 18.524], [9.85, 6.274, 20.861], [1.129, 4.504, 22.713], [1.455, 6.251, 24.531], [3.898, 6.254, 24.467], [10.411, 9.798, 20.847], [6.703, 9.754, 24.518], [3.721, 6.105, 16.363], [4.583, 7.697, 18.651], [9.1, 4.509, 22.508], [3.851, 4.508, 22.511], [9.144, 6.253, 24.472], [4.9, 4.333, 18.676], [1.131, 7.998, 22.712], [4.308, 7.969, 16.624], [5.264, 9.754, 22.995], [8.332, 4.911, 16.969], [3.334, 2.426, 15.345], [6.38, 8.005, 22.702], [7.937, 10.459, 15.326], [5.685, 0.566, 14.901], [0.614, 9.122, 12.903], [2.922, 8.015, 20.308], [10.063, 6.896, 14.146], [4.833, 4.152, 16.085], [9.889, 6.154, 16.4], [7.446, 3.997, 12.393], [8.925, 8.954, 18.242], [8.33, 4.508, 14.939], [10.112, 0.232, 14.388], [1.262, 0.8, 16.024], [0.789, 9.801, 17.871], [1.395, 6.175, 17.522], [6.148, 7.624, 13.204], [1.593, 3.314, 17.077], [10.414, 2.924, 20.846], [2.455, 8.401, 16.943], [7.95, 7.68, 14.596], [7.405, 4.835, 19.364]]}, "structure_after_r2SCAN": {"cell_angstrom": [10.5, 10.5, 30.0], "elements": "O O O O O Si Si O O O O O O O Si O O Si O O O Si Si Si Si O O Si O O O Si O Si O O O O O O O Si O O O Si O Si O O Si Si O O Si O Si O O Si Si O O O Si O Si O O Si O Si O O O O Hf Hf O Hf Hf O O O O O O O O Hf O O Hf Hf O Hf O Hf Hf O O O Hf O Hf Hf O Hf O Hf O O O O Hf O Hf Hf O Hf O Hf O Hf O O O O O O O O O O O O O O O Hf Hf Hf O O O Pr O Pr La Pr O O O O Pr O La La La O O O O O", "tags": "00010000110000011110000101110100111110010010011010111110110100111001111021121221221111122221212221111121122211212212122211121112221211222121211211111111111111111111", "positions_angstrom": [[8.595, 2.858, 5.469], [7.49, 2.323, 7.779], [4.572, 2.184, 8.063], [10.332, 9.016, 15.493], [8.938, 7.068, 8.72], [7.246, 3.088, 6.37], [4.482, 1.883, 6.474], [7.182, 4.684, 6.652], [6.373, 2.857, 14.368], [4.282, 9.984, 10.704], [0.291, 10.341, 8.133], [3.583, 8.041, 6.017], [9.866, 8.601, 6.427], [5.073, 6.066, 6.581], [10.054, 2.414, 6.071], [9.009, 5.642, 11.028], [1.078, 5.188, 13.27], [4.889, 2.366, 9.604], [3.469, 2.26, 10.407], [5.875, 2.416, 5.79], [7.478, 7.368, 6.619], [3.532, 6.531, 6.621], [8.811, 2.454, 8.701], [5.308, 0.393, 11.556], [6.568, 6.095, 7.156], [5.917, 1.383, 10.392], [2.159, 8.636, 10.48], [1.894, 2.489, 15.534], [2.935, 6.519, 8.142], [3.139, 5.127, 10.396], [10.207, 0.818, 5.733], [3.209, 9.513, 6.604], [9.978, 3.346, 12.112], [0.762, 8.817, 11.247], [4.311, 1.242, 12.609], [4.288, 3.876, 12.299], [8.935, 1.124, 9.571], [2.65, 5.409, 5.807], [6.499, 6.269, 8.777], [5.396, 3.89, 9.835], [4.184, 0.282, 6.229], [2.167, 3.931, 6.348], [8.642, 3.601, 9.785], [8.343, 9.506, 8.246], [10.048, 2.59, 7.681], [6.008, 7.114, 10.05], [1.907, 2.646, 12.396], [9.527, 10.202, 9.143], [5.468, 6.055, 11.242], [0.786, 3.398, 5.645], [0.784, 3.652, 13.055], [3.45, 2.495, 12.034], [10.51, 7.403, 11.118], [4.609, 7.767, 9.59], [9.918, 6.448, 9.937], [2.064, 4.099, 7.983], [3.549, 8.949, 9.723], [6.342, 10.236, 12.565], [1.741, 9.798, 6.009], [8.761, 4.075, 11.315], [8.673, 8.107, 7.451], [3.147, 9.31, 8.207], [0.747, 5.698, 9.391], [6.981, 8.029, 10.868], [7.114, 4.186, 13.838], [3.262, 2.797, 5.944], [2.335, 5.307, 9.053], [6.428, 9.494, 16.724], [6.051, 5.406, 14.058], [4.611, 4.734, 10.97], [10.171, 9.759, 10.532], [0.245, 10.005, 6.543], [3.959, 2.986, 24.082], [5.202, 2.973, 20.46], [7.034, 3.567, 16.884], [1.518, 2.985, 24.142], [9.102, 1.181, 19.956], [2.667, 4.734, 23.716], [9.167, 8.234, 22.128], [6.595, 9.864, 18.858], [0.078, 6.484, 22.618], [9.208, 9.989, 24.078], [4.889, 6.333, 20.388], [2.205, 5.29, 19.145], [2.646, 10.385, 19.294], [5.173, 10.015, 20.427], [0.607, 2.857, 14.49], [9.207, 2.989, 24.08], [6.766, 2.986, 24.135], [2.666, 1.234, 23.716], [6.447, 1.237, 22.317], [7.977, 2.918, 20.188], [7.913, 4.736, 23.709], [3.849, 4.541, 19.974], [1.517, 9.983, 24.141], [0.08, 2.986, 22.612], [9.17, 1.242, 22.124], [1.042, 3.246, 18.692], [3.972, 1.15, 19.945], [7.392, 7.809, 19.459], [0.843, 7.97, 18.905], [7.978, 10.029, 20.314], [2.666, 8.233, 23.718], [5.182, 1.29, 18.364], [8.336, 8.806, 16.061], [5.328, 6.487, 22.608], [6.442, 4.737, 22.318], [7.914, 8.235, 23.71], [4.852, 8.925, 14.574], [6.563, 2.869, 18.722], [3.919, 1.237, 22.13], [10.505, 1.593, 18.438], [6.766, 6.487, 24.133], [3.96, 9.989, 24.087], [9.388, 8.378, 19.904], [3.918, 8.24, 22.131], [6.153, 6.516, 18.714], [7.916, 1.237, 23.707], [1.195, 1.235, 22.326], [0.082, 9.984, 22.611], [7.07, 6.619, 16.811], [9.121, 4.682, 20.069], [2.731, 2.772, 19.67], [5.329, 2.986, 22.609], [7.661, 1.132, 18.454], [9.999, 4.582, 18.16], [9.948, 6.466, 20.511], [1.193, 4.737, 22.33], [1.519, 6.484, 24.148], [3.962, 6.487, 24.084], [10.462, 10.053, 20.465], [6.767, 9.987, 24.136], [3.866, 6.33, 16.18], [4.969, 8.184, 18.372], [9.164, 4.742, 22.125], [3.915, 4.74, 22.128], [9.208, 6.486, 24.089], [5.005, 4.569, 18.321], [1.195, 8.23, 22.329], [4.436, 8.189, 16.368], [5.328, 9.987, 22.612], [8.416, 5.114, 16.698], [3.379, 2.666, 14.952], [6.444, 8.237, 22.319], [8.242, 10.565, 15.026], [6.004, 0.6, 14.774], [0.783, 9.147, 12.806], [3.099, 8.24, 19.89], [10.176, 6.98, 13.82], [4.851, 4.265, 15.823], [9.899, 6.406, 16.115], [7.459, 3.96, 12.241], [9.016, 9.137, 17.957], [8.458, 4.62, 14.68], [10.35, 0.353, 14.162], [1.47, 0.949, 15.796], [0.876, 10.011, 17.651], [1.447, 6.41, 17.22], [6.174, 7.698, 13.091], [1.78, 3.51, 16.803], [10.498, 3.165, 20.489], [2.634, 8.578, 16.913], [8.094, 7.808, 14.272], [7.544, 5.06, 18.931]]}, "notes_on_the_results": {"known_limit": "Where our DFT code holds a lanthanide's 4f shell in the core, it uses pslibrary's PAW files with an added f projector. That projector was set by agreement with VASP, so a repeat in VASP isn't wholly independent. "}, "run_times": ["melt and quench of 2 cells with the learned potential PET-MAD, 64 runs (164 atoms): 2,612 to 6,873 s each on 4 vCPUs (AMD EPYC, Intel Xeon).", "r²SCAN relaxation in our DFT code, 126 runs (164 atoms): 172 to 1,145 s each on 16 vCPUs (AMD EPYC, Intel Xeon).", "HSE06 single point in our DFT code, 4 runs (164 atoms): 485 to 807 s each on 16 vCPUs (AMD EPYC, Intel Xeon)."]}